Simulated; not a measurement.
{"formula": "K2FeIrO6", "space_group": "Fm-3m", "property": "Bader charges", "method": {"name": "r²SCAN+U (U = 2.5 eV on Fe), with Bader's analysis of the density", "program": "our DFT code", "known_error": "In our tests on over 100 crystals, our DFT code's and VASP's mean charges of an element differed by 0.01 e in the median, and by about 0.3 e at most, in perchlorates, where our DFT code's match a calculation with all the electrons."}, "notes": ["A Bader charge is not an oxidation state: in a salt it's usually smaller, and in an alloy it also counts how the atoms share the space.", "Our own script averages the atoms' charges, and gives any maximum of the density on a bond between two like atoms of a non-metal or metalloid to those atoms.", "Electrons between the atoms, as in an electride, count as an atom's unless the density has a maximum there.", "The values leave out spin–orbit coupling.", "The remaining notes are on the crystal's structure and ground state.", "The magnetic orders were compared without spin–orbit coupling, which is strong on Ir, and can change which is lowest.", "r²SCAN+U can choose the wrong magnetic order, or give one to a crystal that really has none."], "caution": "The crystal's structure or ground state is in some doubt; see the notes after the results.", "structure": {"cell": {"a": 7.833}, "sites": [["K", "8c", 0.25, 0.25, 0.25], ["Fe", "4a", 0, 0, 0], ["Ir", "4b", 0.5, 0.5, 0.5], ["O", "24e", 0.2576, 0, 0]], "relaxed_in": "r²SCAN+U (U = 2.5 eV on Fe)", "starting_structure": "a calculated one from the Open Quantum Materials Database"}, "values": {"mean_charges_e": {"K": 0.85, "Fe": 1.95, "Ir": 2.43, "O": -1.01}, "mean_basin_volumes_Å3": {"K": 15.1, "Fe": 7.6, "Ir": 9.9, "O": 12.1}}, "ground_state": {"method": "r²SCAN+U", "program": "our DFT code", "energy_above_hull_meV_per_atom": 40, "magnetic_order": "antiferromagnetic"}, "notes_on_the_results": {"notes": ["The remaining notes are on the crystal's structure and ground state.", "In its magnetic order, a distortion shifts atoms by up to 0.07 Å, which is averaged out in the structure that is given.", "The crystal comes out as a metal with its U, which suits insulators: a U favours moments, and an order of charges or orbitals that would open a gap can be missed."]}, "run_times": {"this_property": ["Our DFT code, r²SCAN+U single point with Bader charges (20 atoms, 512 k-points, spin-polarised): 2.2 min on 16 vCPUs (Intel Xeon)."]}}